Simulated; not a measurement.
{"step": "AlH(CH3)2* → AlH(CH3)* + CH3*", "covered_by": "Cl*, 10 in the cell, or 8.6 a nm²", "face": "Al₃Sc(111)", "about": "Part of a network of reactions for the thermal atomic layer deposition of Al3Sc on itself. The slab was cut from the crystal at rev-vdW-DF2's lattice (a = 4.094 Å), and is 7.3 Å thick, with its lowest 50% of atoms held and Al and Sc outermost. In rev-vdW-DF2 it had the lowest surface energy of 9 endings of 5 low-index faces that aren't polar, each in its smallest cell, at chemical potentials midway between those of the film's equilibria with its two neighbouring solids. In rev-vdW-DF2's tests of this slab with Cl, CO and an adatom, a finer k-mesh than the energies' moved an energy of adsorption by up to 0.03 eV (2.3%), a wider cell (where the site was the same) by 0.04 eV (2.8%), and more held layers by 0.11 eV (7.6%), where the percentages are of those energies' mean size.", "method": "Plane-wave PAW DFT in our DFT code. rev-vdW-DF2 made the structures and vibrations, from starts that learned potentials proposed, and r²SCAN+rVV10, optB88-vdW and RPBE are single points on those structures. optB88-vdW is close kin to rev-vdW-DF2, so their agreement shows little. RPBE has no dispersion, so it binds large fragments too weakly, to the slab and to each other. A star marks what is adsorbed. Energies are electronic, with no zero-point energy unless they say so. PET-MAD ran with D3 dispersion. The slab is Al48Sc16, with its lowest 32 atoms held, in a cell of 1.16 nm² by 25 Å, with a dipole correction. Its k-mesh is 2×2 shifted for structures and 3×3 shifted for energies, which are extrapolated from a Gaussian smearing of 0.2 eV. Each energy had a search for lower electronic states. rev-vdW-DF2's also tested for a magnet, and the other methods have spin only where it found one. In a bond or a structure the slab's atoms are marked (s) and the layer's (l), and z is from the slab's highest atom under the layer alone. Atoms count as bonded within 1.22 times the sum of their covalent radii plus 0.1 Å, and hollows of different stacking aren't told apart. Wavenumbers are with the slab held still, so by the reduced mass the stretch of a bond to one of its atoms is too low, by up to about half where that atom is much the lighter. The layer is held still too, so the stretch of a heavy atom's bond to one of its light atoms can be several times too low. The layer's copies are spectators, and whatever the equation names is added to them. Every structure has that same count, which stay whole on the slab but are arranged anew, and its energy is taken against the layer alone, as its own search arranged it, which needn't be the lowest way. What is added can squeeze the spectators into the rest of a small cell, which can cost more than on a wide face at this coverage. Only a metal atom that is added, bare or in a complex, may bond to spectators, and not if one of its ligands is their like. Any other bond to one counts as another species, and so as another step. Whether such a layer would form, or last at a process's temperature, isn't tested here. Each reactant and product is at its lowest found, in a cell of its own with the whole layer. But AlH(CH3)2* was sought by landing the free molecule, so a lower form may lie behind a barrier. A path may pass through such a form, and the values still count from the given one.", "the_layer_alone_in_rev-vdW-DF2": {"copies_by_their_bonds": {"Cl to 1 Al and 1 Sc": 10}}, "search": "The learned potential PET-MAD began 18 scans and 40 guesses with the bonds half made, tried tops in 112 further arrangements of the spectators, and refined the lowest. DFT tried 2 of its lowest paths, and a lower one may exist. Moves between sites, of the spectators too, are taken to be faster than the step.", "known_errors": ["Against 15 barriers of small molecules on Ru, Rh, Ir and NiAl, derived from measurements (three are those of functionals that match molecular beams, one of them RPBE), the mean absolute error was 0.41 eV (46% of the mean size) in rev-vdW-DF2, 0.50 (55%) in r²SCAN+rVV10, 0.35 (39%) in optB88-vdW and 0.16 (18%) in RPBE. On average rev-vdW-DF2 put the 7 from the gas 0.56 eV (77%) too low, the 5 splittings on the surface 0.29 eV (31%) too low and the 3 recombinations 0.28 eV (22%) too high. In rev-vdW-DF2, 29 differences between them of over 0.2 eV (0.87 on average) were 58% off, and 86% had the right sign. So rev-vdW-DF2 missed our pass mark (0.2 eV and 25%, with differences under 50% off and 85% right in sign). RPBE met it. Trends between faces are barely tested. No measured case had a halogen, a precursor or a large ligand, or was on Mo or a silicide.", "In all 26 whole reactions that were checked against tabulated enthalpies (of metal halides, carbonyls and RuO₄), all four methods put the way from the gaseous precursor to the film too far uphill, by a mean 1.6 to 1.9 eV a molecule (47% to 57% of the mean size). Their spread doesn't show this error, and how it's shared among the steps is unknown.", "That check is of clean faces. Among spectators only two values were checked, water's binding among O on Ru and CO's barrier to burning among O on Rh (with 0.44 of a layer, against the measured 0.5), and the mean absolute error was 0.18 eV (20% of the mean size) in rev-vdW-DF2, 0.33 (37%) in r²SCAN+rVV10, 0.18 (21%) in optB88-vdW and 0.27 (30%) in RPBE. These are too few for a pass.", "A lower arrangement may exist. A fragment that is no step's reactant has seldom had such a start.", "Of 161 random states and tops on covered faces, a search twice as long from another seed found one lower by over 0.1 eV for 29 (18%), by 1.12 eV at most, and only a higher one for 25. It found one for 1 of the 2 that had none.", "In 14 random cases with no spin in the narrower cells, VASP's r²SCAN+rVV10 gave the saddles' heights over their two ends within 0.008 eV of this program's on average (1.0% of their mean size), and 0.04 eV at worst."], "outcome": "The top is a saddle that was converged on DFT's forces, with a negative curvature along its mode. DFT relaxations from its two sides gave the structures before and after it. Those could stop at 0.05 eV/Å, so either may be a shelf and no true minimum.", "top_above_the_reactants_eV": {"covered": {"rev-vdW-DF2": 1.16, "r²SCAN+rVV10": 1.14, "optB88-vdW": 1.25, "RPBE": 1.52, "range": "0.38 eV, 30% of their mean size (0.11 eV without RPBE)"}, "clean": {"rev-vdW-DF2": 0.45, "r²SCAN+rVV10": 0.53, "optB88-vdW": 0.42, "RPBE": 0.44}}, "top_above_the_free_molecule_eV": {"covered": {"rev-vdW-DF2": -0.13, "r²SCAN+rVV10": -0.28, "optB88-vdW": -0.12, "RPBE": 1.3, "range": "1.58 eV, 345% of their mean size (0.16 eV without RPBE)", "signs": "differ, but only by RPBE's"}, "clean": {"rev-vdW-DF2": -1.17, "r²SCAN+rVV10": -1.28, "optB88-vdW": -1.17, "RPBE": -0.45}}, "top_above_the_products_eV": {"covered": {"rev-vdW-DF2": 1.19, "r²SCAN+rVV10": 1.25, "optB88-vdW": 1.26, "RPBE": 1.44, "range": "0.25 eV, 19% of their mean size (0.07 eV without RPBE)"}, "clean": {"rev-vdW-DF2": 0.65, "r²SCAN+rVV10": 0.71, "optB88-vdW": 0.62, "RPBE": 0.59}}, "reaction_energy_eV": {"covered": {"rev-vdW-DF2": -0.03, "r²SCAN+rVV10": -0.12, "optB88-vdW": -0.01, "RPBE": 0.09, "range": "0.21 eV, of values near zero (0.11 eV without RPBE)", "signs": "differ, but only by RPBE's"}, "clean": {"rev-vdW-DF2": -0.2, "r²SCAN+rVV10": -0.18, "optB88-vdW": -0.2, "RPBE": -0.15}}, "rise_of_the_top_from_the_clean_face_eV": {"rev-vdW-DF2": 1.04, "r²SCAN+rVV10": 1.0, "optB88-vdW": 1.05, "RPBE": 1.75, "range": "0.75 eV, 62% of their mean size (0.05 eV without RPBE)", "signs": "agree"}, "rates": {"about": "By transition-state theory, at kT/h over the highest in free energy of the top and the two sides, with no tunnelling, diffusion or count of equivalent paths. Where two fragments meet, a constant is per site, and is to be multiplied by both coverages. The adsorbate's atoms vibrate harmonically on a rigid slab, with imaginary modes and those under 50 cm⁻¹ raised to that, which understates the entropy of what is loosely bound. They leave out the layer's own vibrations and the entropy of its arrangements.", "°C": [200, 300, 400], "forward": {"rev-vdW-DF2_zero_point_change_to_the_top_eV": 0.03, "rev-vdW-DF2_prefactor_over_the_top_at_300_°C_per_s": "8.0e+11", "log10_rate_constant_per_s": {"rev-vdW-DF2": [-0.7, 1.5, 3.0], "r²SCAN+rVV10": [-0.5, 1.7, 3.2], "optB88-vdW": [-1.7, 0.7, 2.3], "RPBE": [-4.6, -1.7, 0.3], "range": [4.1, 3.4, 2.9], "range_without_RPBE": [1.2, 1.0, 0.9]}}, "backward": {"rev-vdW-DF2_zero_point_change_to_the_top_eV": -0.01, "rev-vdW-DF2_prefactor_over_the_top_at_300_°C_per_s": "2.0e+13", "log10_rate_constant_per_s": {"rev-vdW-DF2": [0.7, 2.9, 4.5], "r²SCAN+rVV10": [0.0, 2.3, 4.0], "optB88-vdW": [-0.1, 2.3, 4.0], "RPBE": [-1.9, 0.8, 2.7], "range": [2.6, 2.1, 1.8], "range_without_RPBE": [0.8, 0.6, 0.5]}}, "from_the_gas": {"about": "Of an ideal gas that is trapped at every collision, and then either leaves or takes this step, on 15 sites a nm². It assumes a free way to where the path begins, which may be a ready hole in the layer, so the real chance may be orders of magnitude lower.", "collisions_per_site_and_s_at_10_Pa": [11000.0, 9600.0, 8900.0], "log10_chance_per_collision_if_the_way_in_is_free": {"rev-vdW-DF2": [-5.7, -5.8, -5.7], "r²SCAN+rVV10": [-4.1, -4.4, -4.6], "optB88-vdW": [-5.8, -5.8, -5.8], "RPBE": [-21.0, -18.4, -16.5], "range": [16.9, 14.0, 11.9], "range_without_RPBE": [1.7, 1.4, 1.2]}}}, "in_rev-vdW-DF2": {"apart": {"AlH(CH3)2*": "Al to 1 Sc; H to 1 Al and 1 Sc; Al to a spectator's Cl", "AlH(CH3)*": "Al to 1 Sc; H to 1 Al and 1 Sc; Al to a spectator's Cl (×2)", "CH3*": "C to 1 Al and 1 Sc"}, "along_the_path": {"before": {"eV_against_the_top_on_the_structures_mesh": -1.11, "parting_Al1–C2_Å": 1.96, "bonded": "H to 1 Al and 1 Sc; Al to a spectator's Cl"}, "top": {"eV_against_the_top_on_the_structures_mesh": 0.0, "parting_Al1–C2_Å": 2.67, "bonded": "Al to 2 Al and 1 Sc; C to 1 Al; H to 1 Sc; Al to a spectator's Cl"}, "after": {"eV_against_the_top_on_the_structures_mesh": -0.35, "parting_Al1–C2_Å": 3.96, "bonded": "Al to 2 Al and 1 Sc; C to 1 Al and 1 Sc; H to 1 Sc; Al to a spectator's Cl (×2)"}}, "at_the_top": {"bonds_to_the_slab_Å": {"Al1–Al(s)": [2.6, 3.15], "Al1–Sc(s)": [3.05], "C2–Al(s)": [2.09], "H10–Sc(s)": [1.95]}, "own_bonds_Å": {"Al1–C6": 1.96, "Al1–H10": 1.64}, "bader_charge_e": "not given, as its basins were doubtful", "work_function_eV": {"the_layer_alone": 5.17, "with_it": 4.83}, "wavenumbers_cm-1": "99i 101 110 129 149 172 201 212 251 390 589 622 624 649 667 680 1072 1176 1250 1359 1395 1396 1404 1760 2809 2936 2946 3003 3034 3038", "to_the_nearest_spectators_Å": ["Al1–Cl(l) 2.67", "H10–Cl(l) 2.52", "H10–Cl(l) 2.54", "H4–Cl(l) 2.57"], "structure_Å": "Al1 0.00 0.00 2.08; C2 -2.54 -0.81 1.96; H3 -1.79 -0.68 2.79; H4 -2.84 -1.85 2.15; H5 -3.36 -0.15 2.27; C6 0.60 -0.14 3.94; H7 -0.23 0.11 4.63; H8 1.39 0.61 4.10; H9 1.00 -1.12 4.21; H10 -0.55 1.54 1.95; Sc(s) -0.84 2.18 0.13; Al(s) -2.28 -0.36 -0.06; Al(s) 0.62 -0.18 -0.43; Cl(l) 0.05 -2.66 1.82; Cl(l) -2.89 2.45 1.76; Cl(l) 0.12 3.98 1.78; Cl(l) -2.85 -4.39 1.75"}}, "notes": ["AlH(CH3)2* is bound differently on the clean face (Al to 2 Al and 1 Sc; C to 1 Sc; H to 1 Al and 1 Sc), so the two faces' values are of unlike states.", "AlH(CH3)* is bound differently on the clean face (Al to 2 Al and 1 Sc; H to 1 Sc), so the two faces' values are of unlike states."], "doubts": ["The barrier to getting through the layer from the gas has no estimate here, and may be what limits this step.", "Some of these results are doubtful; see the notes after them."], "notes_on_the_results": {"doubts": ["In rev-vdW-DF2 1 of 6 starts of AlH(CH3)2* on the clean face didn't stay as they were. The lowest of those became Al(CH3)2* + H*, 0.02 eV below the given state, which may be short-lived.", "In rev-vdW-DF2 1 of 5 starts of AlH(CH3)* didn't stay as they were. The lowest of those bonded to a spectator, or changed or pushed off one, 0.12 eV above the given state.", "In rev-vdW-DF2 1 of 5 starts of AlH(CH3)* on the clean face didn't stay as they were. The lowest of those became Al(CH3)* + H*, 0.14 eV above the given state, which may be short-lived."]}, "run_times": ["a search for a fragment's layers with the learned potential PET-MAD (80 atoms): 886 s on 16 vCPUs (AMD EPYC).", "anneals by molecular dynamics, and relaxations with a learned potential, and not DFT (74 atoms): 28 s on one shared H100.", "relaxations with a learned potential, and not DFT (74 atoms): 1 s on one shared H100.", "rev-vdW-DF2 relaxation of a slab in our DFT code, 5 runs (74 atoms): 23 to 51 s each on 16 vCPUs (AMD EPYC).", "rev-vdW-DF2 single point on a slab in our DFT code, with a search for lower electronic states, 4 runs (74 to 84 atoms): 25 to 291 s each on 16 vCPUs (AMD EPYC, Intel Xeon).", "a search for a fragment's poses with the learned potential PET-MAD (74 atoms): 1,032 s on 16 vCPUs (AMD EPYC).", "a search for a step's saddles with the learned potential PET-MAD, 2 runs (74 to 84 atoms): 1,682 to 1,743 s each on 16 vCPUs (AMD EPYC, Intel Xeon).", "a search for a fragment's poses among spectators with the learned potential PET-MAD (84 atoms): 531 s on 16 vCPUs (AMD EPYC).", "rev-vdW-DF2 search for a saddle and its ends in our DFT code, with the learned potential PET-MAD choosing the steps (84 atoms): 955 s on 16 vCPUs (Intel Xeon).", "r²SCAN+rVV10 single point on a slab in our DFT code, with a search for lower electronic states, 2 runs (74 to 84 atoms): 120 to 139 s each on 16 vCPUs (Intel Xeon).", "optB88-vdW single point on a slab in our DFT code, with a search for lower electronic states, 2 runs (74 to 84 atoms): 51 to 100 s each on 16 vCPUs (Intel Xeon).", "RPBE single point on a slab in our DFT code, with a search for lower electronic states, 2 runs (74 to 84 atoms): 18 to 42 s each on 16 vCPUs (AMD EPYC, Intel Xeon).", "rev-vdW-DF2 force constants of an adsorbate by finite differences in our DFT code, 2 runs (84 atoms): 330 to 1,001 s each on 16 vCPUs (AMD EPYC, Intel Xeon)."]}